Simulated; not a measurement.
{"formula": "CsUF6", "space_group": "R-3", "property": "lattice thermal conductivity", "of": {"temperature_K": 600}, "method": {"name": "the phonons' Boltzmann equation with three-phonon, four-phonon and isotope scattering but none by spins, and wave-like tunnelling between branches, on forces from r²SCAN+U", "program": "The DFT code, phono3py 4.13 and FourPhonon 1.3, with our own scripts for the force constants", "known_error": "In our tests near 300 K, some in PBEsol, crystals that were too anharmonic for this method or had imaginary modes came out at 0.3 to 4 times the measured value."}, "notes": ["The forces are those of the ferromagnetic state that was calculated, at 0 K. Heat that the spins carry is left out, and so is their scattering of phonons. That scattering would lower the lattice's part, above all where the spins are disordered. In our test at 300 K, MnF₂, MnO and MnTe, and NiO and Fe₂O₃ with a U, came out at 0.7 to 1.4 times their measured conductivities, but Cr₂O₃ at 3.4 times.", "Wavevectors q are in the reciprocal axes of the conventional cell.", "The vibrations are calculated without spin–orbit coupling, which can shift them with such heavy atoms.", "The remaining notes are on the crystal's structure and ground state.", "The ground state's moments on uranium are the spins alone, without the orbital moments that spin–orbit coupling brings. The real moments on uranium, and their order, may be quite different, or they may vanish.", "In our tests on UO₂, CeO₂ and CeF₃, the gap in r²SCAN+U was about 1 to 3 eV too narrow (against the measured gaps in Chen and Kaltsoyannis, J. Phys. Chem. C 126, 11426, 2022; Lukens et al., Chemical Science, 2023; and Itoh et al., Journal of Luminescence, 2009).", "With spin–orbit coupling a gap in r²SCAN+U is usually too narrow, so it needn't be nearer the real one than the gap without.", "r²SCAN+U can choose the wrong magnetic order, or give one to a crystal that really has none."], "caution": "Some of these results are doubtful; see the notes after them.", "structure": {"cell": {"a": 8.018, "c": 8.304}, "sites": [["Cs", "3a", 0, 0, 0], ["U", "3b", 0, 0, 0.5], ["F", "18f", 0.0462, 0.2268, 0.6506]], "relaxed_in": "r²SCAN+U (U = 1 eV on uranium)", "starting_structure": "a measured one from the Crystallography Open Database"}, "values": {"conductivity_W_per_m_K": null}, "ground_state": {"method": "r²SCAN+U", "program": "dft", "energy_above_hull_meV_per_atom": 0, "magnetic_order": "ferromagnetic", "kind_of_order_is_decided_in_this_method": false}, "notes_on_the_results": {"notes": ["The conductivity isn't settled, since at 600 K the calculated widths of its phonons are on average 36.5% of their frequencies, counting none as over 100%, and we trust this perturbation theory only up to 8%. Without four-phonon scattering, whose calculated rates are unsure once they are so high, the mean width would be 10.2%. The fitted force constants give no imaginary phonon.", "The solution itself came to 0.50 W/(m K), as a mean over directions. That and the figures below may be far off, and count as no values. In our tests, crystals that were too anharmonic mostly came out at 0.4 to 0.9 times their measured conductivities, but CuI at 4 times. The force constants were fitted to the forces in 170 randomly displaced supercells, with Born charges found by perturbation theory with PBEsol+U, on the crystal as relaxed in that, with a U of 4 eV on uranium.", "By direction, the solution came to 0.50 W/(m K) in the plane of a and b, and 0.50 along c.", "The heat capacity is 2.07 MJ/(m³ K). In displacements as large as classical thermal motion's, the cubic forces are 29% of the harmonic ones. The strongest bonds set that figure, which says little of a loosely held atom. Over all the modes, most of which carry little heat, the phonons' widths are on average 36.5% of their frequencies, and would be 10.2% without four-phonon scattering. Four-phonon collisions make 49% of the scattering of those that carry the heat.", "Half of the heat is carried by phonons below 27 cm⁻¹, and nine tenths below 463, in a spectrum that reaches 595 and whose widest gap runs from 213 to 446. Half is carried by free paths of over 1.1 nm, in modes that hold 2.5% of the heat capacity. Half is carried by phonons that are faster than 1.4 km/s, and half by those that live longer than 0.73 ps. These medians follow whichever modes still carry the heat, so more scattering can raise them.", "By frequency, in steps of 100 cm⁻¹ from zero, the shares of the heat are 81, 6, 1, 0, 4 and 8%. By branch, counted from the lowest at each wavevector, the first 6 carry 31, 25, 19, 2, 1 and 1%, and the other 18 together 20%.", "These are the 8 modes with the largest shares of the heat on this mesh of 1,701 wavevectors, each with its number of equivalent wavevectors, its frequency, speed and lifetime, and their joint share: branch 3 at q = (1/9, 0, 0), ×6, 13 cm⁻¹, 2.5 km/s, 4.0 ps, 2.8%; branch 2 at q = (1/9, 0, 0), ×6, 8 cm⁻¹, 1.6 km/s, 8.1 ps, 2.3%; branch 2 at q = (1/9, 0, 1/7), ×6, 13 cm⁻¹, 2.0 km/s, 4.1 ps, 1.9%; branch 1 at q = (0, 1/9, 1/7), ×6, 7 cm⁻¹, 1.4 km/s, 7.1 ps, 1.4%; branch 1 at q = (1/9, 0, 1/7), ×6, 10 cm⁻¹, 1.6 km/s, 4.3 ps, 1.1%; branch 3 at q = (0, 1/9, 1/7), ×6, 16 cm⁻¹, 2.1 km/s, 2.3 ps, 1.1%; branch 3 at q = (1/9, 0, 1/7), ×6, 14 cm⁻¹, 2.0 km/s, 2.4 ps, 1.0%; branch 2 at q = (0, 1/9, 1/7), ×6, 13 cm⁻¹, 1.7 km/s, 2.8 ps, 0.9%. The modes nearest Γ also stand for the longer waves that the mesh misses, so their shares, and those of the lowest frequencies, depend on the mesh. The four-phonon rates are sampled at random, so the lifetime and share of a mode that is scattered mostly that way can be far off.", "It would be 52% higher without four-phonon scattering, the same with one isotope of each element, and the same by relaxation times, which treat every collision as resisting the flow. Tunnelling between modes gives 72% of it, or 0.36 W/(m K), which is left out of the shares of the heat above. In grains of 100 nm, whose walls scatter every phonon, it is 0.50 W/(m K), or 100% as much. That includes 0.36 W/(m K) of tunnelling, which was calculated again with the walls' scattering added to the modes' widths. Of the heat in those grains, tunnelling aside, half is carried below 28 cm⁻¹ and nine tenths below 465, and the lowest three branches carry 75%. Tunnelling isn't calculated again for the mean values without four-phonon scattering and with one isotope of each element, but is held at 0.36 W/(m K).", "By the fitted force constants, the lowest optical mode at Γ is 62 cm⁻¹, moving the atoms mostly along c, with 72% of its kinetic energy on Cs, 16% on U and 12% on F; and the lowest mode of the waves that double the cell, at q = (0, 1/2, 1), is 19 cm⁻¹, moving the atoms mostly along c, with 49% of its kinetic energy on U, 31% on Cs and 20% on F. Under 40 cm⁻¹ the fit can be off by tens of cm⁻¹, and can hide a weak instability. A mode can be low because its atoms are heavy, so these shares needn't show which atom is held most loosely.", "At 600 K its phonons are strongly damped. Heat then also shifts their frequencies, which is left out, and can change the value by a third or more.", "A separate calculation of its harmonic spectrum, by frozen waves, found no imaginary mode at its own wavevectors.", "The remaining notes are on the crystal's structure and ground state.", "The magnetic order is undecided, since the lowest states are too close to rank with confidence."]}, "run_times": {"this_property": ["Drawing of randomly displaced supercells: 2 s on 4 vCPUs (AMD EPYC).", "r²SCAN+U single point, 116 runs (spin-polarised): from 31 s (32 atoms, 2×2×2 k-mesh) to 96 s (40 atoms, 9 k-points) on 16 vCPUs (AMD EPYC), summing to 98 min.", "r²SCAN+U single point, 58 runs (spin-polarised): from 52 s (24 atoms, 6 k-points) to 2.1 min (40 atoms, 4 k-points) on 4 vCPUs (AMD EPYC), summing to 77 min.", "PBEsol+U single point, 5 runs (8 atoms, spin-polarised): from 6 s (54 k-points, light settings) to 39 s (250 k-points) on 4 vCPUs (AMD EPYC), summing to 76 s.", "PBEsol+U search for the lowest filling of the orbitals, 2 runs (8 atoms, 3×3×3 k-mesh, spin-polarised, light settings): 5 to 34 s each on 4 vCPUs (AMD EPYC).", "PBEsol+U relaxation (8 atoms, 81 k-points, spin-polarised, 6 steps): 52 s on 4 vCPUs (AMD EPYC).", "PBEsol+U single point with band energies, 2 runs (8 atoms, 250 k-points, spin-polarised): 38 s (bands at 48 k-points) and 40 s (bands at 81 k-points) on 4 vCPUs (AMD EPYC).", "PBEsol+U DFPT permittivity and Born charges with their ground state (8 atoms, 81 k-points, spin-polarised): 41 s on 16 vCPUs (AMD EPYC).", "phono3py and FourPhonon, phonon Boltzmann transport with three-phonon scattering and randomly sampled four-phonon processes, after a fit of force constants to given forces (8 atoms, 1,701 three-phonon q-points): 8.3 min on 16 vCPUs (AMD EPYC).", "Together these used 34 vCPU-hours."]}}